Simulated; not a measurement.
{"property": "the formation energy and dipole of a step, from a vicinal face", "crystal": "hcp Co", "terrace": "(0001)", "step": "the open step along [1-100]", "vicinal_face": "(1 1 -2 10)", "PBEsol_sizes_ang": {"terraces' width": 6.13, "step's period": 4.25, "step's height": 1.98}, "series": ["The open step along [1-100] on Co(0001), by the terraces' width", "The open step along [1-100] between (0001) terraces, on the (1 1 -2 10) faces of hcp crystals, by the crystal"], "method": "Plane-wave PAW DFT in VASP 6.6.1, in r²SCAN+rVV10, PBEsol, RPBE and LDA, with the dataset Co (made for PBE), a cutoff of 400 eV and 0.3 eV of first-order Methfessel–Paxton smearing, from which the energies are extrapolated to none. In rVV10, b is 11.95. PBEsol relaxed the atoms, keeping their symmetry, until no force passed 0.008 eV/Å, with rough real-space projectors and 16 k-points in the whole zone. Each method's energy is a single point on that structure, stretched to the method's own bulk lattice, on 80 k-points in PBEsol and as dense a mesh in the others. Each slab's energy includes a small correction for the truncation of its Ewald sum. The runs began ferromagnetic, with collinear spins. There is no spin–orbit, zero-point or thermal term. No reconstruction was tried, though some real faces and edges have one.", "definitions": "A vicinal face is a regular staircase of terraces and steps, each one layer high. The step's energy is the face's energy less that of its terraces, for each period or length of step, so it includes the steps' interaction at this spacing. The terraces' part is read from a straight line through the energies of relaxed flat slabs of 4 to 13 layers, whose single points have 2025 k-points, at as many Co atoms for the area projected on the terrace. That fit, and the mean that gives the terrace's work function, weight the thicker slabs more. The crystal's two sorts of layer take turns, so the values are means over the two steps of a cell. The dipole is the fall in the work function from the flat terrace's, times the face's area for each period of step and the vacuum's permittivity, and is positive with its positive end outward. Each slab was cut from the bulk crystal with a centre of inversion, so that its two faces are alike, and no atom is held. Lengths are in Å, and atoms are listed from the outermost in. Neighbours are those within 2.92 Å as cut. An atom's move and the mean change in its distances to them are from the slab as cut. Its d centre is the mean energy of its filled d states, relative to the Fermi level. Its moment is that within its PAW sphere.", "known_errors": "This method missed our check against 13 measured step energies, some of which are free energies at high temperature. r²SCAN+rVV10's median error was 17% (PBEsol 11%, LDA 14%, RPBE 41%), within our mark of 20%, but only 61% of clearly different pairs came in the right order, where we asked for 80%. Its eight values on Cu, Ag, Pt and Pb were all within 20%, and two on TiN(100) within 31%. On Nb(110) it was five times the measured value, whose surface probably held oxygen. Its dipoles were 28% under the measured one on Cu(111), and 76% under on Pt(111). In PBEsol tests, steps' energies on Cu(111), Cu(100), Ru(0001), Mo(110) and Ir(111) stayed within ±1.5% in slabs 16 to 24 Å thick. Al's were up to 17% higher at 18 Å than at 24 Å with a denser k-mesh and wider smearing, and their dipoles were up to 3.5 times as large, or of the other sign. From 24 to 36 Å, four of Al's then stayed within ±3%, though their dipoles still moved by 10 to 28%. One on Ir(110) varied by ±9% from 18 to 30 Å, one on Pb(100) by ±10% from 18 to 24 Å, and one on Pb(111) by ±13% from 18 to 36 Å. On wide terraces of Cu and Ag, a k-mesh 1.7 times as dense each way moved them by 1 to 3%. Relaxing in each method moved those on Cu, Ru, Mo and TiN(100) by at most 0.5%. None of 13 steps found a lower structure when shaken in a cell twice as long. For cobalt, r²SCAN+rVV10 may be unreliable. Unlike PBEsol, RPBE and the LDA, it puts the fcc crystal below the hcp one in our runs, and its energies of steps on fcc Co(100) are 53 to 71% above PBEsol's.", "step_energy_meV_per_period": {"r²SCAN+rVV10": 841, "PBEsol": 914, "RPBE": 745, "LDA": 972}, "step_energy_meV_per_ang": {"r²SCAN+rVV10": 196.9, "PBEsol": 215.1, "RPBE": 171.1, "LDA": 231.0}, "agreement": "The methods agree on its sign, and their range is 26% of their mean.", "changes_in_PBEsol's_energy_per_period_in_numerical_checks": {"a slab about 13 Å thick in place of 18": "+2 meV (0%)", "a k-mesh about 1.25 times as coarse each way": "+1 meV (0%)", "the two flat slabs of the nearest thicknesses in place of the line through all": "-2 meV (0%)"}, "vicinal_face's_surface_energy_J_per_m2": {"r²SCAN+rVV10": 2.892, "PBEsol": 2.936, "RPBE": 2.19, "LDA": 3.211}, "vicinal_face's_work_function_eV": {"r²SCAN+rVV10": 4.57, "PBEsol": 4.58, "RPBE": 4.26, "LDA": 4.89}, "step_dipole_debye_per_period": {"r²SCAN+rVV10": 0.381, "PBEsol": 0.385, "RPBE": 0.366, "LDA": 0.359}, "change_in_PBEsol's_dipole_on_the_thinner_slab": "-0.001 debye (0%)", "in_PBEsol": {"missing_neighbours_per_period_beyond_the_terraces'": 4.0, "estimate_from_the_terrace's_energy_and_square_roots_of_neighbour_counts_meV_per_period": 1252, "fall_in_the_step's_energy_by_relaxation_meV_per_period": 81, "slab": {"face": "(1 1 -2 10)", "atoms": {"Co": 90}, "thickness_in_the_terrace's_layers": 9.0, "cell_ang": [[4.25, 0.0, 0.0], [0.0, 12.893, 0.0], [0.0, 0.0, 28.6]], "upper_face's_atoms_that_lack_neighbours": ["Co at 1.79 3.06 22.45; 6 neighbours; moved by +0.02 -0.06 -0.14; bonds -2.8%; d centre -2.04 eV; 1.88 μB", "Co at 2.46 9.51 22.45; 6 neighbours; moved by -0.02 -0.06 -0.14; bonds -2.8%; d centre -2.04 eV; 1.88 μB", "Co at 3.91 1.94 22.13; 8 neighbours; moved by +0.02 -0.01 -0.09; bonds -1.5%; d centre -2.01 eV; 1.73 μB", "Co at 0.34 8.39 22.13; 8 neighbours; moved by -0.02 -0.01 -0.09; bonds -1.5%; d centre -2.01 eV; 1.73 μB", "Co at 1.78 0.77 21.77; 9 neighbours; moved by +0.01 -0.02 -0.07; bonds -1.3%; d centre -2.07 eV; 1.68 μB", "Co at 2.47 7.22 21.77; 9 neighbours; moved by -0.01 -0.02 -0.07; bonds -1.3%; d centre -2.07 eV; 1.68 μB", "Co at 3.90 12.51 21.44; 9 neighbours; moved by +0.01 -0.01 -0.02; bonds -0.8%; d centre -2.06 eV; 1.71 μB", "Co at 0.35 6.06 21.44; 9 neighbours; moved by -0.01 -0.01 -0.02; bonds -0.8%; d centre -2.06 eV; 1.71 μB", "Co at 1.77 11.35 21.11; 10 neighbours; moved by +0.00 +0.00 +0.03; bonds -0.4%; d centre -2.09 eV; 1.64 μB", "Co at 2.48 4.90 21.11; 10 neighbours; moved by +0.00 +0.00 +0.03; bonds -0.4%; d centre -2.09 eV; 1.64 μB", "Co at 3.93 10.19 20.75; 11 neighbours; moved by +0.03 +0.01 +0.05; bonds -0.2%; d centre -2.22 eV; 1.63 μB", "Co at 0.32 3.74 20.75; 11 neighbours; moved by -0.03 +0.01 +0.05; bonds -0.2%; d centre -2.22 eV; 1.63 μB"]}}, "terrace's_surface_energy_J_per_m2": {"r²SCAN+rVV10": 2.528, "PBEsol": 2.523, "RPBE": 1.865, "LDA": 2.764}, "terrace's_work_function_eV": {"r²SCAN+rVV10": 5.08, "PBEsol": 5.11, "RPBE": 4.74, "LDA": 5.39}, "bulk_lattices_ang": {"r²SCAN+rVV10": {"a": 2.465, "c": 4.004}, "PBEsol": {"a": 2.454, "c": 3.961}, "RPBE": {"a": 2.514, "c": 4.067}, "LDA": {"a": 2.43, "c": 3.918}}, "bulk_moments_muB": {"r²SCAN+rVV10": 1.8, "PBEsol": 1.59, "RPBE": 1.66, "LDA": 1.51}, "run_times": ["r²SCAN+rVV10 fit of a bulk lattice, in VASP (2 atoms): 2,502 s on 16 vCPUs (AMD EPYC).", "PBEsol fit of a bulk lattice, in VASP (2 atoms): 775 s on 16 vCPUs (AMD EPYC).", "RPBE fit of a bulk lattice, in VASP (2 atoms): 839 s on 16 vCPUs (AMD EPYC).", "LDA fit of a bulk lattice, in VASP (2 atoms): 757 s on 16 vCPUs (AMD EPYC).", "PBEsol relaxation of a slab, in VASP, which ended unfinished (90 atoms): 7,477 s on 32 vCPUs (AMD EPYC).", "PBEsol relaxation of a slab, in VASP, 2 runs (66 to 90 atoms): 2,223 to 3,998 s each on 32 vCPUs (AMD EPYC).", "r²SCAN+rVV10 single point of a slab, in VASP (90 atoms): 33,259 s on 32 vCPUs (AMD EPYC).", "PBEsol relaxation of a slab, in VASP, 10 runs (4 to 13 atoms): 92 to 973 s each on 16 vCPUs (AMD EPYC).", "r²SCAN+rVV10 single point of a slab, in VASP, 11 runs (4 to 13 atoms): 353 to 4,130 s each on 16 vCPUs (AMD EPYC, Intel Xeon).", "PBEsol single point of a slab, in VASP, 3 runs (66 to 90 atoms): 7,835 to 20,149 s each on 32 vCPUs (AMD EPYC, Intel Xeon).", "PBEsol single point of a slab, in VASP, 11 runs (4 to 13 atoms): 109 to 1,658 s each on 16 vCPUs (AMD EPYC).", "RPBE single point of a slab, in VASP (90 atoms): 15,883 s on 32 vCPUs (AMD EPYC).", "RPBE single point of a slab, in VASP, 11 runs (4 to 13 atoms): 114 to 1,764 s each on 16 vCPUs (AMD EPYC).", "LDA single point of a slab, in VASP (90 atoms): 21,220 s on 32 vCPUs (AMD EPYC).", "LDA single point of a slab, in VASP, 11 runs (4 to 13 atoms): 99 to 1,469 s each on 16 vCPUs (AMD EPYC)."]}